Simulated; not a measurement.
{"formula": "C17H11NO", "space_group": "Pc", "property": "band gap", "method": {"name": "HSE06, without phonons or spin–orbit coupling, but for the values that name the coupling", "program": "dft", "known_error": ""}, "notes": ["Coordinates of k are in the reciprocal axes of the conventional cell."], "structure": {"cell": {"a": 3.727, "b": 5.708, "c": 26.777, "beta": 91.3}, "sites": [["C", "2a", 0, -0.0113, 0], ["C", "2a", 0.0118, 0.06, 0.5507], ["C", "2a", 0.1049, 0.2626, 0.9285], ["C", "2a", 0.1274, 0.2034, 0.9821], ["C", "2a", 0.1488, 0.1031, 0.0847], ["C", "2a", 0.2707, 0.3646, 0.0166], ["C", "2a", 0.265, 0.4784, 0.9147], ["C", "2a", 0.2793, 0.3151, 0.0673], ["C", "2a", 0.6202, 0.0873, 0.7115], ["C", "2a", 0.6771, 0.2558, 0.6754], ["C", "2a", 0.7224, 0.0166, 0.8074], ["C", "2a", 0.7309, 0.1359, 0.7608], ["C", "2a", 0.8402, 0.4707, 0.6872], ["C", "2a", 0.8823, 0.1628, 0.8421], ["C", "2a", 0.8971, 0.3528, 0.7712], ["C", "2a", 0.9374, 0.1234, 0.8938], ["C", "2a", 0.9541, 0.4766, 0.2357], ["H", "2a", 0.0817, 0.312, 0.2454], ["H", "2a", 0.1514, 0.0639, 0.1244], ["H", "2a", 0.3736, 0.4691, 0.5036], ["H", "2a", 0.3887, 0.4434, 0.0934], ["H", "2a", 0.4925, 0.078, 0.202], ["H", "2a", 0.5911, 0.2212, 0.6371], ["H", "2a", 0.6143, 0.1539, 0.316], ["H", "2a", 0.8217, 0.0407, 0.4057], ["H", "2a", 0.8885, 0.1409, 0.4745], ["H", "2a", 0.8792, 0.4018, 0.1578], ["H", "2a", 0.9112, 0.2272, 0.5636], ["O", "2a", -0.0096, 0.3691, 0.8204], ["N", "2a", 0.4079, 0.3461, 0.4064]], "relaxed_in": "r²SCAN+rVV10", "starting_structure": "a measured one from the Crystallography Open Database"}, "values": {"band_gap_eV": 2.37, "gap_type": "indirect", "valence_top_at": "zone-boundary point k = (0, 0.5, 0)", "conduction_bottom_at": "zone-boundary point k = (0.5, 0.5, 0)", "least_direct_gap_eV": 2.4, "least_direct_gap_at": "zone-boundary point k = (0, 0.5, 0)", "band_gap_with_spin_orbit_eV": 2.37}, "ground_state": {"method": "r²SCAN+rVV10", "program": "dft", "energy_above_hull_meV_per_atom": 239, "band_gap_eV": 1.82, "magnetic_order": "none"}, "notes_on_the_results": {"notes": ["Spin–orbit coupling doesn't change the gap in r²SCAN on this structure, and so is taken not to change HSE06's."]}, "run_times": {"this_property": ["HSE06 single point with band energies (60 atoms, 24 k-points, bands at 4 k-points): 47 s on 32 vCPUs (Intel Xeon).", "r²SCAN single point, 2 runs (60 atoms): 22 s (24 k-points) and 32 s (70 k-points) on 16 vCPUs (Intel Xeon).", "r²SCAN single point with band energies, 2 runs (60 atoms, 24 k-points): 26 s (bands at 22 k-points) and 33 s (bands at 52 k-points) on 16 vCPUs (Intel Xeon).", "r²SCAN+SOC single point with band energies (60 atoms, 24 k-points, with a search for the band edges over many further k-points): 3.1 min on 16 vCPUs (Intel Xeon).", "Together these used 1.8 vCPU-hours.", "Of these, the runs added for a study of the band edges with spin–orbit coupling (methods run: r²SCAN, r²SCAN+SOC) used 81 vCPU-minutes.", "A calculation may also rest on runs that weren't added for it."]}}